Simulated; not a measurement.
{"formula": "MnSeO4", "space_group": "Cmcm", "property": "band gap and magnetic moments under pressure", "method": {"name": "r²SCAN+U (U = 1.7 eV on Mn), from cells of slightly less and more volume with the shape and atoms relaxed, at 0 K", "program": "dft", "known_error": "In our tests of r²SCAN on nine mostly stiff crystals without moments, the gap's dE/d ln V was on average 1.0 eV from the measured one and its dE/dP 7 meV per GPa, though a soft crystal's error per GPa can be many times that, and those tests say nothing of a magnet's slopes."}, "notes": ["The remaining notes are on the crystal's structure and ground state.", "In our tests on oxides of divalent Mn or Ni, the gap in r²SCAN with a U was mostly too narrow, by up to 1.8 eV.", "r²SCAN+U can choose the wrong magnetic order, or give one to a crystal that really has none."], "values": {"gap_slope_with_pressure_meV_per_GPa": -25.5, "gap_slope_with_log_volume_eV": 1.45, "least_direct_gap_slope_with_log_volume_eV": 3.34, "log_moment_slope_with_log_volume": 0.06, "hydrostatic_bulk_modulus_GPa": 56.7}, "structure": {"cell": {"a": 5.565, "b": 8.361, "c": 6.816}, "sites": [["Mn", "4a", 0, 0, 0], ["Se", "4c", 0, 0.3539, 0.25], ["O", "8f", 0, 0.2485, 0.0489], ["O", "8g", 0.2436, 0.4706, 0.25]], "relaxed_in": "r²SCAN+U (U = 1.7 eV on Mn)", "starting_structure": "a calculated one from the Materials Project"}, "ground_state": {"method": "r²SCAN+U", "program": "dft", "energy_above_hull_meV_per_atom": 60, "band_gap_eV": 2.56, "magnetic_order": "antiferromagnetic"}, "notes_on_the_results": {"notes": ["With 2% less and more volume (steps of 0.02 in ln V), and the shape and atoms relaxed, in the same magnetic order, the pressure changes by +1.18 and −1.09 GPa, which is a bulk modulus of 56.7 GPa. Each 1% of volume changes a by 0.05%, b by 0.45% and c by 0.49%.", "The r²SCAN+U gap changes by −29 meV when squeezed and by +29 meV when stretched, so dE/d ln V is 1.45 eV and dE/dP is −25.5 meV per GPa.", "The least direct gap changes by −67 meV when squeezed and by +67 meV when stretched, so its dE/d ln V is 3.34 eV and its dE/dP is −58.9 meV per GPa.", "The integral of the spin density's size, which is 0.82 μB per atom, changes by −0.13% when squeezed and by +0.12% when stretched, so d ln m/d ln V is 0.06."]}, "run_times": {"this_property": ["r²SCAN+U relaxation in a fixed cell, 6 runs (12 atoms, 240 k-points, spin-polarised): from 18 s (1 step) to 30 s (5 steps) on 16 vCPUs (AMD EPYC), summing to 2.5 min.", "r²SCAN+U single point with band energies, 3 runs (12 atoms, 240 k-points, bands at 72 k-points, spin-polarised): 15 to 17 s each on 16 vCPUs (AMD EPYC), summing to 48 s.", "Together these used 52 vCPU-minutes."]}}